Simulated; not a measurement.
{"formula": "YbCd(OH)2Cl2", "space_group": "P3m1", "property": "band gap", "method": {"name": "HSE06, without phonons or spin–orbit coupling", "program": "dft", "known_error": "In our tests on two compounds of divalent ytterbium, HSE06's gap without spin–orbit coupling was 0.3 and 0.85 eV narrower than the measured one."}, "notes": ["HSE06's band edges were sought on its k-mesh, at points where the ground state's bands lie at or near their edges, and where its own levels pointed to a narrower gap. So a place that symmetry doesn't fix is usually taken from those bands, and is only rough.", "HSE06 with spin–orbit coupling isn't set up here for magnets.", "Spin–orbit coupling, which is left out, may change this gap.", "Coordinates of k are in the reciprocal axes of the conventional cell.", "The remaining notes are on the crystal's structure and ground state.", "r²SCAN binds trivalent Yb too weakly, by about 0.6 eV for each Yb atom beyond its usual error, and divalent YbCl₂ by 0.4, in our tests against measurement.", "r²SCAN+rVV10 can give a metal moments that are too large, or that the real one lacks, and can choose the wrong order."], "caution": "Some of these results are doubtful; see the notes after them.", "structure": {"cell": {"a": 3.794, "c": 9.846}, "sites": [["Yb", "1a", 0, 0, 0], ["Cd", "1b", "1/3", "2/3", 0.4861], ["O", "1c", "2/3", "1/3", 0.069], ["O", "1c", "2/3", "1/3", 0.5521], ["H", "1c", "2/3", "1/3", 0.1676], ["H", "1c", "2/3", "1/3", 0.6506], ["Cl", "1a", 0, 0, 0.3022], ["Cl", "1b", "1/3", "2/3", 0.8208]], "relaxed_in": "r²SCAN+rVV10", "starting_structure": "a calculated one from the Open Quantum Materials Database"}, "values": {"band_gap_eV": 0.24, "gap_type": "indirect", "valence_top_at": "near k = (0.33, 0.33, 0.33)", "conduction_bottom_at": "Γ", "least_direct_gap_eV": 0.39, "least_direct_gap_at": "Γ", "band_gap_with_spin_orbit_eV": null}, "ground_state": {"method": "r²SCAN+rVV10", "program": "dft", "energy_above_hull_meV_per_atom": 55, "band_gap_eV": 0.0, "band_gap_with_spin_orbit_eV": 0.0, "magnetic_order": "ferromagnetic", "kind_of_order_is_decided_in_this_method": false}, "notes_on_the_results": {"notes": ["HSE06 loses the moments that r²SCAN+rVV10 has, so its result is for a state without any.", "The remaining notes are on the crystal's structure and ground state.", "The magnetic order is undecided, since the lowest states are too close to rank with confidence.", "r²SCAN puts ytterbium's filled 4f states too high, which often closes a gap, and then makes its magnetic order unreliable. In that functional the crystal's electrons nearly fill whole bands, so the real one may well be a semiconductor.", "Spin–orbit coupling takes the ground state's density of states at the Fermi level from 0.45 to 0.61 per eV per atom. So large a change may come from a sharp peak, and is then unreliable.", "Spin–orbit coupling takes the ground state's largest spin moment from 0.19 to 0.13 μB.", "Its moment on Yb probably comes from its 4f states lying too high, since divalent Yb has none."]}, "run_times": {"this_property": ["HSE06 single point with band energies, 2 runs (8 atoms, 144 k-points, spin-polarised): 4.5 min (bands at 7 k-points) and 6.1 min (bands at 6 k-points) on 16 vCPUs (Intel Xeon)."]}}